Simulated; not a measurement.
{"formula": "Mo2Pd3", "space_group": "I4/mmm", "property": "electric field gradients and quadrupole couplings", "method": {"name": "r²SCAN", "program": "our DFT code", "known_error": "In our tests on 74 crystals, none a known magnet or with a U, 83 quadrupole couplings lay typically 10% from the measured ones, but small ones can be far off, and in four salts with nearly degenerate d orbitals Fe's Mössbauer splittings were mostly 1.6 to 3 times too large."}, "notes": ["The gradients are for atoms at rest. Vzz is the tensor's principal value of largest size. A coupling is the size of eQVzz/h, for the isotope's tabulated quadrupole moment Q (Stone, IAEA, INDC(NDS)-0833, 2021). A site's number counts its element's sites in the structure's order."], "caution": "Some of these results are doubtful; see the notes after them.", "structure": {"cell": {"a": 2.733, "c": 20.028}, "sites": [["Mo", "4e", 0, 0, 0.3987], ["Pd", "2a", 0, 0, 0], ["Pd", "4e", 0, 0, 0.1978]], "relaxed_in": "r²SCAN", "starting_structure": "a calculated one from the Alexandria database"}, "values": {"sites": {"Mo": {"Vzz_1e21_V_per_m2": 0.88, "asymmetry": 0.0, "Vzz_axis": "along c", "isotope": "95Mo", "quadrupole_coupling_size_MHz": 0.467, "highest_NQR_line_MHz": 0.14}, "Pd1": {"Vzz_1e21_V_per_m2": 1.22, "asymmetry": 0.0, "isotope": "105Pd", "quadrupole_coupling_size_MHz": 19.4, "highest_NQR_line_MHz": 5.83}, "Pd2": {"Vzz_1e21_V_per_m2": 2.6, "asymmetry": 0.0, "isotope": "105Pd", "quadrupole_coupling_size_MHz": 41.5, "highest_NQR_line_MHz": 12.4}}}, "ground_state": {"method": "r²SCAN", "program": "our DFT code", "energy_above_hull_meV_per_atom": 55, "magnetic_order": "antiferromagnetic", "kind_of_order_is_decided_in_this_method": false}, "notes_on_the_results": {"notes": ["The run for the nuclei lost most of the crystal's weak moments, so its values aren't those of the magnetic state.", "By Löwdin's projections, Mo's d orbitals hold 5.23 electrons, and dxy + dx²−y² − (dxz + dyz)/2 − dz² is +0.17, with z along the axis of Vzz. These counts move charge from anions to cations, so they compare only between sites with like neighbours, and to about 0.03 electron. A positive imbalance makes Vzz more positive, but uneven p orbitals, which aren't counted, often outweigh it.", "The gradient at Pd1 and Pd2 is what is left of large parts that cancel. In our repeats of gradients over 0.3 × 10²¹ V/m² that passed our other checks, our DFT code's and VASP's sizes differed by over a quarter at 3 of 36 sites of Pd and 12 of 55 of Pt.", "At Pd1 and Pd2, a coarser mesh of k-points may change the gradient by up to a quarter, or by 0.04 × 10²¹ V/m² where it is small.", "The remaining notes are on the crystal's structure and ground state.", "The magnetic order is undecided, since the lowest states are too close to rank with confidence. DFT often gives a metal weak moments that the real one lacks, so this one's may not be real."]}, "run_times": {"this_property": ["Our DFT code, r²SCAN single point with electric field gradients, 2 runs (10 atoms, spin-polarised): 2.1 min (1,512 k-points) and 2.4 min (2,700 k-points) on 16 vCPUs (AMD EPYC).", "Our DFT code, r²SCAN single point (10 atoms, 800 k-points, spin-polarised): 61 s on 16 vCPUs (AMD EPYC).", "Together these used 89 vCPU-minutes."]}}